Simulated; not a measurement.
{"formula": "AgAlSiS4", "space_group": "I-4", "property": "Seebeck coefficient against doping and temperature", "of": {"carriers": "electrons"}, "method": {"name": "Boltzmann equation at a constant relaxation time, on r²SCAN's bands with spin–orbit coupling", "program": "The DFT code and BoltzTraP2 26.3.1", "known_error": "In our only tests with gaps over 1 eV in r²SCAN, on three oxides and TiCoSb, whose gaps reach 2.2 eV, it fell short of all 14 measured coefficients, typically by a third."}, "notes": ["BoltzTraP2 interpolated the bands from 261 k-points that symmetry leaves distinct, and misses further points near the edges by about 1 meV.", "Each mass is that of one parabolic band with as many electrons and the same conductivity or Seebeck coefficient.", "The values without an axis are for grains of all orientations side by side.", "While one sign of carrier conducts, the coefficient depends on how the relaxation time changes with energy, and not on its length. The second set of values has scattering in proportion to the density of states, which in doped crystals missed measurements by more, nearly always falling short, and sometimes had the wrong sign.", "Doping only moves the Fermi level in the static crystal's bands, which is crude at 10²¹ per cm³. Phonon drag and polarons are left out, and whether the crystal can be so doped or so heated isn't calculated.", "The remaining notes are on the crystal's structure and ground state.", "r²SCAN puts Cu's and Ag's filled d levels too high, so such a compound's gap is typically 0.6 to 1.1 eV too narrow, and can close."], "structure": {"cell": {"a": 5.732, "c": 9.427}, "sites": [["Ag", "2a", 0, 0, 0], ["Al", "2b", 0, 0, 0.5], ["Si", "2c", 0, 0.5, 0.25], ["S", "8g", 0.2057, 0.2527, 0.364]], "relaxed_in": "r²SCAN", "starting_structure": "a calculated one from the Alexandria database"}, "values": {"net_doping_per_cm3": [1e+18, 1e+19, 1e+20, 1e+21], "seebeck_coefficient_microvolt_per_K": {"300 K": [-440, -254, -138, -52], "600 K": [-609, -414, -240, -103], "900 K": [-695, -497, -307, -143]}, "seebeck_coefficient_with_scattering_by_density_of_states_microvolt_per_K": {"300 K": [-356, -166, -17, -23], "600 K": [-475, -279, -105, -28], "900 K": [-561, -363, -176, -47]}, "seebeck_coefficient_by_axis_microvolt_per_K": {"a": {"300 K": [-427, -240, -125, -50], "600 K": [-592, -398, -227, -104], "900 K": [-687, -490, -301, -146]}, "c": {"300 K": [-471, -287, -162, -55], "600 K": [-637, -441, -259, -103], "900 K": [-706, -509, -315, -138]}}, "conductivity_over_relaxation_time_1e18_per_ohm_m_s": {"300 K": [0.065, 0.63, 5.2, 34], "600 K": [0.046, 0.46, 4.2, 30], "900 K": [0.035, 0.35, 3.3, 26]}, "conductivity_over_relaxation_time_by_axis_1e18_per_ohm_m_s": {"a": {"300 K": [0.07, 0.67, 4.9, 28], "600 K": [0.044, 0.43, 3.8, 25], "900 K": [0.031, 0.31, 2.9, 22]}, "c": {"300 K": [0.054, 0.55, 5.7, 47], "600 K": [0.051, 0.51, 5.0, 41], "900 K": [0.042, 0.42, 4.1, 34]}}, "fermi_level_above_the_conduction_band_bottom_eV": {"300 K": [-0.06, 0.0, 0.09, 0.24], "600 K": [-0.21, -0.09, 0.04, 0.22], "900 K": [-0.4, -0.22, -0.04, 0.19]}, "conductivity_mass_in_electron_masses": {"300 K": [0.44, 0.45, 0.55, 0.83], "600 K": [0.61, 0.62, 0.67, 0.93], "900 K": [0.81, 0.81, 0.85, 1.1]}, "seebeck_mass_in_electron_masses": {"300 K": [0.66, 0.7, 1.2, 1.8], "600 K": [1.2, 1.2, 1.4, 1.9], "900 K": [1.6, 1.6, 1.7, 1.9]}, "highest_power_factor_over_relaxation_time_1e10_W_per_m_K2_s": {"300 K": 14, "600 K": 35, "900 K": 54}, "doping_at_that_power_factor_per_cm3": {"300 K": 3e+20, "600 K": 5e+20, "900 K": 8e+20}, "seebeck_coefficient_at_that_power_factor_microvolt_per_K": {"300 K": -99, "600 K": -137, "900 K": -157}, "with_a_coefficient_of_at_least_100_microvolt_per_K": {"highest_power_factor_over_relaxation_time_1e10_W_per_m_K2_s": {"300 K": 14}, "doping_at_that_power_factor_per_cm3": {"300 K": 3e+20}, "seebeck_coefficient_at_that_power_factor_microvolt_per_K": {"300 K": -101}}, "gap_of_these_bands_eV": 3.33}, "ground_state": {"method": "r²SCAN", "program": "dft", "energy_above_hull_meV_per_atom": 7, "magnetic_order": "none"}, "notes_on_the_results": {"notes": ["The bands have a gap of 3.33 eV, against a gap of 3.36 eV without spin–orbit coupling.", "Within 0.3 eV of their bottom, the conduction bands have minima at Γ (one valley), at Γ (one valley, 0.05 eV higher), at a point near k = (0.01, 0.2, 1) (4 valleys, in one spin–orbit branch, 0.11 eV higher) and at a point near k = (0.01, 0.2, 1) (4 valleys, in one spin–orbit branch, 0.13 eV higher). Here k is in the reciprocal axes of the conventional cell. Valleys with a barrier of under 15 meV between them count as one. Where the coupling parts the spins, a valley that is named for a point may lie beside it.", "The highest power factor is sought among the dopings of 10¹⁷ to 10²¹ per cm³ that give the coefficient the carriers' own sign, and leave the Fermi level within 0.5 eV of the gap. At 300 K its coefficient is under 100 μV/K in size, so the carriers' own conduction of heat would leave a poor thermoelectric."]}, "run_times": {"this_property": ["r²SCAN+SOC single point with band energies, 3 runs (7 atoms, 4×4×4 k-mesh): from 5 s (bands at 39 k-points) to 34 s (bands at 209 k-points) on 16 vCPUs, summing to 51 s.", "r²SCAN+SOC single point with band energies (7 atoms, 4×4×4 k-mesh, bands at 11 k-points): 20 s on 4 vCPUs (Intel Xeon).", "BoltzTraP2, band interpolation and Boltzmann transport (7 atoms, 16 bands, 261 irreducible k-points): 24 s on 4 vCPUs (AMD EPYC).", "BoltzTraP2, band interpolation and search for valleys (7 atoms, 16 bands, 261 irreducible k-points): 16 s on 4 vCPUs (AMD EPYC).", "Together these used 18 vCPU-minutes."]}}